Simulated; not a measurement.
{"formula": "K4MnCl6", "space_group": "Im-3m", "property": "phonon spectrum", "method": {"name": "harmonic phonons by finite displacements in r²SCAN+U+rVV10", "program": "Our DFT code for the forces and phonopy 4.13 for the interpolation, with our own scripts for the force constants and sums", "known_error": "In our tests of r²SCAN, 11 of 136 crystals with a measured structure had an imaginary mode, and in 7 crystals whose lowest mode was at 20i to 73i cm⁻¹, VASP's lay within 9 cm⁻¹ of it."}, "notes": ["The force constants are from frozen waves at 5 distinct wavevectors, on a superlattice that is at least 15 Å across.", "Its magnetic state has less symmetry than its space group, as has any distortion that comes with it, which can split modes, and where it makes two kinds of one named point, the softer is listed.", "The LO–TO splitting is from Born charges and ε∞ found by perturbation theory in our DFT code with PBEsol+U, on the crystal as relaxed in PBEsol+U, with a U of 3.9 eV on Mn, so the longitudinal modes and the highest frequency are less sure than the rest.", "The optical frequencies at Γ are without the shift of the longitudinal modes.", "The zone's boundary is listed only where a wave doubles the cell.", "The dispersion's lines are in the reciprocal axes of the conventional cell, and run from Γ up to the wave that doubles the primitive cell. A point with * is interpolated, which is least sure for the lowest branches, and can make a real mode imaginary. At ζ = 0 the longitudinal modes have their shift for that direction. The moments make some equivalent directions unlike. Each line is only one of those, and its indices don't say which.", "A negative frequency is an imaginary one.", "The remaining notes are on the crystal's structure and ground state.", "A real form can lie above another if it is made at high pressure or temperature. DFT can also misrank two forms, as r²SCAN puts rutile above anatase, and hcp Co above bcc.", "In our tests on five chlorides and bromides, the gap in r²SCAN with a U was up to 1.5 eV too narrow.", "r²SCAN+U+rVV10 can choose the wrong magnetic order, or give one to a crystal that really has none."], "caution": "Some of these results are doubtful; see the notes after them.", "values": {"has_imaginary_modes": true, "most_imaginary_frequency_cm-1": -36, "most_imaginary_at": "H", "highest_frequency_cm-1": 237, "optical_frequencies_at_gamma_cm-1": [77, 77, 84, 84, 84, 93, 93, 93, 108, 108, 108, 140, 144, 144, 144, 151, 151, 151, 162, 162, 165, 165, 165, 171, 171, 171, 207, 207, 207, 223], "highest_longitudinal_frequency_at_gamma_cm-1": 237, "frequencies_at_zone_boundary_cm-1": {"H": [-36, -36, -36, 79, 79, 79, 87, 87, 87, 109, 109, 115, 115, 115, 133, 133, 133, 136, 136, 136, 173, 173, 173, 180, 182, 182, 183, 183, 183, 199, 199, 199, 223], "N": [24, 47, 52, 61, 67, 72, 77, 86, 88, 102, 102, 113, 120, 125, 132, 136, 137, 138, 143, 143, 143, 150, 160, 169, 169, 170, 180, 182, 195, 202, 218, 223, 237]}, "dispersion_cm-1": {"(ζ, 0, 0)": {"ζ = 0": [0, 0, 0, 77, 77, 84, 84, 84, 93, 93, 96, 108, 108, 108, 140, 144, 144, 147, 151, 151, 151, 162, 162, 165, 165, 165, 171, 171, 200, 207, 207, 223, 237], "ζ = 1/2*": [23, 23, 41, 66, 71, 71, 83, 86, 86, 96, 104, 124, 124, 125, 126, 129, 129, 143, 144, 144, 146, 156, 171, 171, 171, 175, 175, 175, 201, 204, 204, 220, 234], "ζ = 1": [-36, -36, -36, 79, 79, 79, 87, 87, 87, 109, 109, 115, 115, 115, 133, 133, 133, 136, 136, 136, 173, 173, 173, 180, 182, 182, 183, 183, 183, 199, 199, 199, 223]}, "(ζ, ζ, 0)": {"ζ = 0": [0, 0, 0, 77, 77, 84, 84, 84, 93, 93, 96, 108, 108, 108, 140, 144, 144, 147, 151, 151, 151, 162, 162, 165, 165, 165, 171, 171, 200, 207, 207, 223, 237], "ζ = 1/4*": [25, 30, 45, 59, 75, 80, 81, 87, 88, 90, 100, 113, 119, 122, 126, 139, 140, 143, 147, 147, 150, 153, 160, 167, 170, 171, 173, 174, 199, 206, 216, 220, 237], "ζ = 1/2": [24, 47, 52, 61, 67, 72, 77, 86, 88, 102, 102, 113, 120, 125, 132, 136, 137, 138, 143, 143, 143, 150, 160, 169, 169, 170, 180, 182, 195, 202, 218, 223, 237]}, "(ζ, ζ, ζ)": {"ζ = 0": [0, 0, 0, 77, 77, 84, 84, 84, 93, 93, 96, 108, 108, 108, 140, 144, 144, 147, 151, 151, 151, 162, 162, 165, 165, 165, 171, 171, 200, 207, 207, 223, 237], "ζ = 1/2*": [48, 48, 48, 54, 54, 54, 93, 93, 101, 101, 101, 119, 119, 119, 132, 132, 132, 133, 133, 147, 147, 147, 163, 172, 172, 172, 178, 178, 178, 215, 228, 228, 228], "ζ = 1": [-36, -36, -36, 79, 79, 79, 87, 87, 87, 109, 109, 115, 115, 115, 133, 133, 133, 136, 136, 136, 173, 173, 173, 180, 182, 182, 183, 183, 183, 199, 199, 199, 223]}}, "density_of_states": {"bin_width_cm-1": 20, "percent_of_modes": [1, 4, 6, 7, 12, 8, 15, 15, 15, 5, 6, 6], "percent_imaginary": 1.0}, "mean_frequency_cm-1": null, "zero_point_energy_meV_per_atom": null, "vibrational_entropy_J_per_K_mol_atoms": null, "isochoric_heat_capacity_J_per_K_mol_atoms": null}, "structure": {"cell": {"a": 8.789}, "sites": [["K", "8c", 0.25, 0.25, 0.25], ["Mn", "2a", 0, 0, 0], ["Cl", "12e", 0.2915, 0, 0]], "relaxed_in": "r²SCAN+U+rVV10 (U = 1.7 eV on Mn)", "starting_structure": "a calculated one from the Materials Project"}, "ground_state": {"method": "r²SCAN+U+rVV10", "program": "our DFT code", "energy_above_hull_meV_per_atom": 65, "magnetic_order": "antiferromagnetic"}, "notes_on_the_results": {"notes": ["There are imaginary modes at 1 of the 5 wavevectors that were calculated. The lowest calculated mode is 36i cm⁻¹ at H. It has 62% of its kinetic energy on K and 38% on Cl. K moves furthest. So the crystal would distort at 0 K, unless zero-point motion prevents it. Heat can make such a structure stable, which harmonic phonons can't show.", "The sums over the modes don't count as values, since they need every mode to be real. With every imaginary mode, which is 1.0% of all, taken as a real one of the same size, the sums over the zone give a mean frequency of 132 cm⁻¹, a zero-point energy of 24.5 meV per atom, and at 298 K an entropy of 39.7 and a heat capacity of 24.0 J/(K·mol of atoms).", "The forces are those of its calculated antiferromagnetic order at 0 K.", "The remaining notes are on the crystal's structure and ground state.", "The crystal lies 65 meV per atom above another structure of this formula, one built by analogy with a form of K₄MnBr₆, in space group R-3c.", "The spins lie 7.6 Å or more apart and hardly couple, so they would be paramagnetic at all but the lowest temperatures."]}, "run_times": {"this_property": ["Our DFT code, r²SCAN+U+rVV10 single point (22 atoms, 16 k-points, spin-polarised): 32 s on 4 vCPUs (AMD EPYC).", "Our DFT code, r²SCAN+U+rVV10 single point, 53 runs (spin-polarised): from 9 s to 33 s (both of those: 22 atoms, 16 k-points) on 16 vCPUs, summing to 20 min.", "Our DFT code, PBEsol+U single point (22 atoms, 18 k-points, spin-polarised): 17 s on 4 vCPUs (AMD EPYC).", "Our DFT code, PBEsol+U single point (22 atoms, 63 k-points, spin-polarised): 10 s on 16 vCPUs (AMD EPYC).", "Our DFT code, PBEsol+U relaxation (22 atoms, 18 k-points, spin-polarised, 4 steps): 12 s on 16 vCPUs (AMD EPYC).", "Our DFT code, PBEsol+U single point with band energies, 2 runs (22 atoms, 63 k-points, spin-polarised): 19 s (bands at 22 k-points) and 22 s (bands at 41 k-points) on 16 vCPUs (AMD EPYC).", "Our DFT code, PBEsol+U DFPT permittivity and Born charges with their ground state (22 atoms, 18 k-points, further k-points of its own for the field's response, spin-polarised): 26 s on 16 vCPUs (AMD EPYC).", "phonopy, phonon spectrum and thermal properties from given force constants (11 atoms): 3 s on 4 vCPUs (AMD EPYC).", "phonopy, phonon density of states from given force constants (11 atoms): 2 s on 4 vCPUs (AMD EPYC).", "phonopy, phonon dispersion from given force constants (11 atoms): 2 s on 4 vCPUs (AMD EPYC).", "Together these used 5.7 vCPU-hours."]}}